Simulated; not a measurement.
{"material": "amorphous Hf₁O₁.₂₂N₀.₅₂ on Si₃Ge", "family": "amorphous insulators on silicon, germanium and other cubic channels", "design": {"channel": "Si3Ge", "host": "Hf", "guest": "Hf", "share": 0.5, "nitrogen": 0.3}, "what": "one periodic stack of amorphous Hf₁O₁.₂₂N₀.₅₂ and Si₃Ge(001), with two interfaces", "formula": "Hf42Ge24N26O61Si64", "method": "A stack is periodic, with two abrupt interfaces on Si₃Ge(001), and has no native oxide, interlayer, hydrogen or fixed charge. The insulator has just enough extra anions to take the electrons of the faces' cut bonds. The channel is an unstrained, ordered cell of eight atoms, and not a random alloy. The insulator was melted and quenched between the faces by the learned potential PET-MAD, with every mass set to 25 u, under restraints that keep the channel whole, its back bonds free of anions, the anions apart and the film unpolarised. Then r²SCAN relaxed it for up to about eight steps at one k-point, with the channel's inner planes held, and lined up the two sides by the potentials at their atoms. The insulator's edges are medians over 6 cells of the glass alone, which PET-MAD quenched and r²SCAN relaxed. They are from PBE0 with 1/ε∞ of exact exchange, in one snapshot of PET-MAD's zero-point and 300 K vibrations. The channel's edges are HSE06's at r²SCAN's lattice, with the valence edge raised as spin–orbit coupling raises r²SCAN's. The code is our DFT code, but for the channel's lattice and spin–orbit shift and the glass's ε∞, which are VASP's.", "check_against_measurements": {"summary": "This method failed its check, against internal photoemission from one group on 12 channels and photoemission from seven groups on silicon. Between channels, a change in the insulator's conduction edge over the channel's valence edge was 0.68 eV off (root mean square), where 0.5 was allowed and predicting no change gives 0.70. A change of insulator was 0.69 eV off for electrons, against 0.64, and 0.87 for holes, against 0.92. Without silica, both were about twice as far off as predicting no change. Against internal photoemission, the conduction edges of insulators other than silica lay 0.5 eV too low on silicon, on average, and 0.5 eV too high on germanium. Barriers for holes were 0.7 eV too high on average, and Al₂O₃'s and HfO₂'s on silicon 0.9 to 2.3 eV too high. Nine of the alloy channels weren't compared, SiGe among them. The channel's gap, which the barrier for electrons subtracts, is unchecked, as are the density, the permittivity and the bonds.", "properties": {}}, "caveats": ["The potential feels no long-range field, and it sets where the ions near the interface end up, and so the interface's dipole. Melting eight pairs again in r²SCAN moved their mean barriers by up to 0.7 eV, and the standard errors leave that out.", "A stack has a gap if r²SCAN gives it over 0.3 eV at its one k-point. The others are averaged in, and the mean is unsound if they are the majority.", "By our own rule, a cell is partly crystallised if its cations' strongest Bragg peak is over half a perfect crystal's. Glassy ones have 0.15 to 0.4 of it, and some lie between.", "The hybrid's gaps of these glasses can miss those of real films by about 2 eV either way. Silica's is 9.9 eV against a measured 8.9 (Afanas'ev and Stesmans, 2000)."], "against_photoemission": "This very pair wasn't compared. In the check's HfO₂ on Si, the insulator's conduction edge over the channel's valence edge is 0.65 eV below the median of 3 series of measurements (whose values span 0.1 eV), and the barrier for holes is 1.12 eV above the median of 6 series of measurements (whose values span 0.6 eV). Nitrogen moves the valence edge, and this design may miss by another amount.", "this_stack": {"electron_barrier_ev": 2.33, "hole_barrier_ev": 1.061, "r2scan_gap_at_one_k_point_ev": 0.08}, "mean_of_all_stacks": {"electron_barrier_ev": 1.477, "hole_barrier_ev": 1.916, "percent_with_a_gap": 70.0}, "partly_crystallised": false, "strongest_bragg_peak_of_the_cations": 0.263, "mean_atom_of_the_channel_faces": {"bonds_to_insulator_anions": 1.812, "bonds_to_insulator_cations": 0.0, "bonds_along_the_face": 0.125, "share_with_under_four_bonds": 0.062}, "largest_force_left_ev_angstrom": 0.179, "quench_ps": 13.8, "structure_from_learned_potential": {"lattice_angstrom": [[10.99, 0.0, 0.0], [0.0, 10.99, 0.0], [0.0, 0.0, 29.941]], "sites_fractional": [["Si", 0.9386, 0.9433, 0.4588], ["Si", 0.2857, 0.296, 0.4647], ["Si", 0.0132, 0.5238, 0.4575], ["Si", 0.2232, 0.7265, 0.4565], ["Si", 0.5217, 0.034, 0.4692], ["Si", 0.7233, 0.233, 0.4586], ["Si", 0.4869, 0.4878, 0.4461], ["Si", 0.7891, 0.783, 0.4545], ["Ge", 0.1214, 0.3682, 0.4177], ["Si", 0.3807, 0.1369, 0.4191], ["Ge", 0.1133, 0.8749, 0.4153], ["Si", 0.3722, 0.6332, 0.4088], ["Ge", 0.6187, 0.3592, 0.4065], ["Si", 0.872, 0.1203, 0.4181], ["Ge", 0.6165, 0.8789, 0.4192], ["Si", 0.876, 0.6292, 0.4097], ["Si", 0.9972, 0.2437, 0.3702], ["Ge", 0.2514, 0.0058, 0.3716], ["Si", 0.0002, 0.7505, 0.3648], ["Ge", 0.2454, 0.4967, 0.3672], ["Si", 0.4914, 0.24, 0.3639], ["Ge", 0.747, 0.0003, 0.3687], ["Si", 0.5018, 0.7556, 0.3672], ["Ge", 0.749, 0.4984, 0.3661], ["Si", 0.1236, 0.1264, 0.3212], ["Si", 0.3764, 0.3736, 0.3212], ["Si", 0.1236, 0.6264, 0.3212], ["Si", 0.3764, 0.8736, 0.3212], ["Si", 0.6236, 0.1264, 0.3212], ["Si", 0.8764, 0.3736, 0.3212], ["Si", 0.6236, 0.6264, 0.3212], ["Si", 0.8764, 0.8736, 0.3212], ["Si", 0.9986, 0.0014, 0.2763], ["Si", 0.2514, 0.2486, 0.2763], ["Si", 0.9986, 0.5014, 0.2763], ["Si", 0.2514, 0.7486, 0.2763], ["Si", 0.4986, 0.0014, 0.2763], ["Si", 0.7514, 0.2486, 0.2763], ["Si", 0.4986, 0.5014, 0.2763], ["Si", 0.7514, 0.7486, 0.2763], ["Ge", 0.1236, 0.3736, 0.2304], ["Si", 0.3764, 0.1264, 0.2304], ["Ge", 0.1236, 0.8736, 0.2304], ["Si", 0.3764, 0.6264, 0.2304], ["Ge", 0.6236, 0.3736, 0.2304], ["Si", 0.8764, 0.1264, 0.2304], ["Ge", 0.6236, 0.8736, 0.2304], ["Si", 0.8764, 0.6264, 0.2304], ["Si", 0.9986, 0.2486, 0.1835], ["Ge", 0.2514, 0.0014, 0.1835], ["Si", 0.9986, 0.7486, 0.1835], ["Ge", 0.2514, 0.5014, 0.1835], ["Si", 0.4986, 0.2486, 0.1835], ["Ge", 0.7514, 0.0014, 0.1835], ["Si", 0.4986, 0.7486, 0.1835], ["Ge", 0.7514, 0.5014, 0.1835], ["Si", 0.1236, 0.1264, 0.1376], ["Si", 0.3764, 0.3736, 0.1376], ["Si", 0.1236, 0.6264, 0.1376], ["Si", 0.3764, 0.8736, 0.1376], ["Si", 0.6236, 0.1264, 0.1376], ["Si", 0.8764, 0.3736, 0.1376], ["Si", 0.6236, 0.6264, 0.1376], ["Si", 0.8764, 0.8736, 0.1376], ["Si", 0.0053, 0.9956, 0.0889], ["Si", 0.258, 0.2406, 0.0905], ["Si", 0.0025, 0.4943, 0.0932], ["Si", 0.2509, 0.751, 0.0907], ["Si", 0.5026, 0.999, 0.0935], ["Si", 0.7463, 0.2527, 0.0912], ["Si", 0.501, 0.4958, 0.0915], ["Si", 0.7604, 0.7428, 0.0945], ["Ge", 0.1203, 0.3595, 0.0468], ["Si", 0.3892, 0.117, 0.043], ["Ge", 0.1331, 0.8676, 0.0363], ["Si", 0.3859, 0.6296, 0.0479], ["Ge", 0.6188, 0.3708, 0.0397], ["Si", 0.8716, 0.1256, 0.0481], ["Ge", 0.629, 0.8647, 0.0521], ["Si", 0.879, 0.6166, 0.0481], ["Si", 0.9972, 0.231, 0.9993], ["Ge", 0.3313, 0.9521, 0.9905], ["Si", 0.0144, 0.7092, 0.9963], ["Ge", 0.242, 0.5081, 0.0069], ["Si", 0.5277, 0.2118, 0.9912], ["Ge", 0.7383, 0.0011, 0.0022], ["Si", 0.5186, 0.7446, 0.0011], ["Ge", 0.7339, 0.5219, 0.9956], ["O", 0.261, 0.561, 0.6564], ["O", 0.0206, 0.5631, 0.6705], ["N", 0.4201, 0.8463, 0.6143], ["O", 0.8099, 0.9689, 0.7147], ["Hf", 0.2839, 0.3356, 0.859], ["O", 0.7215, 0.2372, 0.5717], ["O", 0.0761, 0.1119, 0.983], ["N", 0.8933, 0.8966, 0.8307], ["N", 0.9812, 0.4309, 0.5959], ["O", 0.6222, 0.3582, 0.8239], ["O", 0.9094, 0.1485, 0.7957], ["Hf", 0.4231, 0.8855, 0.6808], ["Hf", 0.9226, 0.5471, 0.7292], ["O", 0.1277, 0.6176, 0.9809], ["Hf", 0.6302, 0.0125, 0.7369], ["N", 0.9848, 0.9294, 0.6036], ["Hf", 0.5892, 0.3451, 0.6018], ["Hf", 0.8916, 0.3109, 0.5514], ["O", 0.6946, 0.8204, 0.8839], ["Hf", 0.1389, 0.0742, 0.9235], ["O", 0.0416, 0.3051, 0.7111], ["Hf", 0.875, 0.8379, 0.7617], ["N", 0.3469, 0.3898, 0.7932], ["O", 0.1195, 0.3521, 0.824], ["Hf", 0.9948, 0.3302, 0.8927], ["O", 0.475, 0.2345, 0.9415], ["O", 0.7341, 0.7166, 0.6067], ["O", 0.2321, 0.5476, 0.5588], ["O", 0.4473, 0.364, 0.5604], ["N", 0.815, 0.4462, 0.6715], ["N", 0.9495, 0.1805, 0.6018], ["O", 0.7601, 0.575, 0.8869], ["O", 0.7683, 0.3431, 0.4916], ["O", 0.3352, 0.5054, 0.8697], ["O", 0.272, 0.7568, 0.9165], ["O", 0.0372, 0.0416, 0.6762], ["N", 0.2237, 0.0105, 0.5742], ["Hf", 0.409, 0.1956, 0.6701], ["Hf", 0.1742, 0.6715, 0.7052], ["O", 0.6309, 0.1079, 0.9778], ["N", 0.743, 0.9682, 0.5906], ["Hf", 0.9542, 0.3194, 0.6534], ["O", 0.1281, 0.9375, 0.8808], ["O", 0.1494, 0.1531, 0.7593], ["Hf", 0.192, 0.3407, 0.7534], ["N", 0.6339, 0.662, 0.9767], ["O", 0.0165, 0.9594, 0.7584], ["O", 0.3149, 0.3503, 0.7008], ["Hf", 0.7646, 0.7043, 0.9304], ["Hf", 0.7431, 0.502, 0.8275], ["O", 0.9358, 0.4918, 0.5022], ["O", 0.9866, 0.1963, 0.5145], ["O", 0.3026, 0.0407, 0.6718], ["O", 0.2903, 0.4674, 0.9531], ["Hf", 0.3256, 0.5834, 0.8023], ["Hf", 0.6203, 0.6756, 0.7404], ["Hf", 0.7504, 0.2159, 0.8212], ["Hf", 0.8592, 0.8293, 0.5699], ["Hf", 0.492, 0.0944, 0.8949], ["Hf", 0.579, 0.8134, 0.8322], ["Hf", 0.0548, 0.5471, 0.8234], ["N", 0.1846, 0.6723, 0.8348], ["O", 0.9453, 0.3022, 0.9559], ["O", 0.9616, 0.1027, 0.8846], ["Hf", 0.3365, 0.1777, 0.5694], ["N", 0.0551, 0.4994, 0.8913], ["N", 0.8291, 0.1992, 0.6849], ["O", 0.8507, 0.3517, 0.8523], ["Hf", 0.21, 0.5904, 0.912], ["O", 0.141, 0.7503, 0.6363], ["N", 0.3678, 0.4261, 0.4747], ["O", 0.0066, 0.7255, 0.7345], ["N", 0.2429, 0.8495, 0.7061], ["Hf", 0.2817, 0.8353, 0.8581], ["Hf", 0.0426, 0.064, 0.5574], ["Hf", 0.3552, 0.8757, 0.5518], ["O", 0.2193, 0.9478, 0.807], ["O", 0.5027, 0.5339, 0.6226], ["Hf", 0.2731, 0.0074, 0.7483], ["O", 0.621, 0.6312, 0.8082], ["Hf", 0.8625, 0.0456, 0.6398], ["O", 0.7882, 0.6782, 0.7221], ["O", 0.1206, 0.6229, 0.4677], ["N", 0.649, 0.1854, 0.7625], ["O", 0.7971, 0.9359, 0.9516], ["Hf", 0.7058, 0.3336, 0.7112], ["O", 0.9528, 0.9384, 0.5146], ["N", 0.4544, 0.8591, 0.973], ["O", 0.8924, 0.6026, 0.8017], ["O", 0.3146, 0.0368, 0.9355], ["O", 0.351, 0.6146, 0.735], ["N", 0.6739, 0.0939, 0.8661], ["Hf", 0.4211, 0.4911, 0.6851], ["O", 0.3925, 0.1623, 0.7425], ["Hf", 0.6246, 0.0802, 0.5595], ["N", 0.121, 0.5179, 0.7566], ["Hf", 0.1181, 0.5799, 0.6089], ["O", 0.273, 0.7828, 0.5022], ["Hf", 0.5489, 0.7081, 0.6111], ["O", 0.5757, 0.5014, 0.7265], ["N", 0.4698, 0.9927, 0.5212], ["Hf", 0.7498, 0.5313, 0.5092], ["O", 0.4497, 0.9368, 0.7492], ["O", 0.2548, 0.2297, 0.5113], ["N", 0.5507, 0.3255, 0.6686], ["O", 0.5755, 0.541, 0.4864], ["O", 0.7818, 0.7265, 0.5071], ["Hf", 0.4787, 0.259, 0.7917], ["Hf", 0.842, 0.5568, 0.6168], ["O", 0.5397, 0.7348, 0.6829], ["Hf", 0.8096, 0.9805, 0.8859], ["N", 0.6669, 0.8513, 0.774], ["Hf", 0.9703, 0.1281, 0.7314], ["N", 0.7296, 0.4758, 0.5703], ["O", 0.4535, 0.9297, 0.8635], ["O", 0.28, 0.2469, 0.6236], ["O", 0.9608, 0.6729, 0.5835], ["N", 0.6395, 0.127, 0.4861], ["O", 0.8032, 0.4185, 0.7623], ["N", 0.4065, 0.1934, 0.8487], ["N", 0.5021, 0.16, 0.6001], ["O", 0.1632, 0.2388, 0.8994], ["Hf", 0.1567, 0.9306, 0.6438], ["O", 0.5475, 0.0302, 0.6787], ["Hf", 0.034, 0.0086, 0.8244], ["Hf", 0.394, 0.5228, 0.5377], ["O", 0.9371, 0.7313, 0.951], ["O", 0.4716, 0.6888, 0.5498], ["O", 0.4153, 0.7345, 0.8207]]}, "structure_after_r2scan": {"lattice_angstrom": [[10.99, 0.0, 0.0], [0.0, 10.99, 0.0], [0.0, 0.0, 29.941]], "sites_fractional": [["Si", 0.9369, 0.9514, 0.4586], ["Si", 0.2799, 0.3006, 0.4681], ["Si", 0.0117, 0.5322, 0.4594], ["Si", 0.2195, 0.7347, 0.4584], ["Si", 0.5219, 0.0432, 0.4712], ["Si", 0.7211, 0.2427, 0.4595], ["Si", 0.4793, 0.4923, 0.4498], ["Si", 0.7894, 0.7897, 0.4551], ["Ge", 0.1188, 0.3743, 0.4181], ["Si", 0.3768, 0.1402, 0.4197], ["Ge", 0.1108, 0.88, 0.4154], ["Si", 0.3689, 0.6389, 0.411], ["Ge", 0.6138, 0.3679, 0.408], ["Si", 0.8695, 0.1278, 0.4187], ["Ge", 0.6147, 0.8831, 0.4197], ["Si", 0.8746, 0.6332, 0.4097], ["Si", 0.9977, 0.2456, 0.3703], ["Ge", 0.2519, 0.0067, 0.3714], ["Si", 0.0014, 0.7522, 0.3651], ["Ge", 0.2474, 0.4994, 0.3683], ["Si", 0.4915, 0.2424, 0.3651], ["Ge", 0.748, 0.0027, 0.3692], ["Si", 0.501, 0.7557, 0.368], ["Ge", 0.7493, 0.4998, 0.3666], ["Si", 0.1236, 0.1264, 0.3212], ["Si", 0.3764, 0.3736, 0.3212], ["Si", 0.1236, 0.6264, 0.3212], ["Si", 0.3764, 0.8736, 0.3212], ["Si", 0.6236, 0.1264, 0.3212], ["Si", 0.8764, 0.3736, 0.3212], ["Si", 0.6236, 0.6264, 0.3212], ["Si", 0.8764, 0.8736, 0.3212], ["Si", 0.9986, 0.0014, 0.2763], ["Si", 0.2514, 0.2486, 0.2763], ["Si", 0.9986, 0.5014, 0.2763], ["Si", 0.2514, 0.7486, 0.2763], ["Si", 0.4986, 0.0014, 0.2763], ["Si", 0.7514, 0.2486, 0.2763], ["Si", 0.4986, 0.5014, 0.2763], ["Si", 0.7514, 0.7486, 0.2763], ["Ge", 0.1236, 0.3736, 0.2304], ["Si", 0.3764, 0.1264, 0.2304], ["Ge", 0.1236, 0.8736, 0.2304], ["Si", 0.3764, 0.6264, 0.2304], ["Ge", 0.6236, 0.3736, 0.2304], ["Si", 0.8764, 0.1264, 0.2304], ["Ge", 0.6236, 0.8736, 0.2304], ["Si", 0.8764, 0.6264, 0.2304], ["Si", 0.9986, 0.2486, 0.1835], ["Ge", 0.2514, 0.0014, 0.1835], ["Si", 0.9986, 0.7486, 0.1835], ["Ge", 0.2514, 0.5014, 0.1835], ["Si", 0.4986, 0.2486, 0.1835], ["Ge", 0.7514, 0.0014, 0.1835], ["Si", 0.4986, 0.7486, 0.1835], ["Ge", 0.7514, 0.5014, 0.1835], ["Si", 0.1236, 0.1264, 0.1376], ["Si", 0.3764, 0.3736, 0.1376], ["Si", 0.1236, 0.6264, 0.1376], ["Si", 0.3764, 0.8736, 0.1376], ["Si", 0.6236, 0.1264, 0.1376], ["Si", 0.8764, 0.3736, 0.1376], ["Si", 0.6236, 0.6264, 0.1376], ["Si", 0.8764, 0.8736, 0.1376], ["Si", 0.0067, 0.9969, 0.0892], ["Si", 0.2576, 0.2413, 0.0909], ["Si", 0.006, 0.491, 0.0938], ["Si", 0.2505, 0.7515, 0.0909], ["Si", 0.5034, 0.999, 0.0942], ["Si", 0.7475, 0.2516, 0.0919], ["Si", 0.4997, 0.4969, 0.0927], ["Si", 0.7603, 0.7419, 0.0949], ["Ge", 0.1244, 0.3617, 0.046], ["Si", 0.3879, 0.1161, 0.0444], ["Ge", 0.135, 0.873, 0.0363], ["Si", 0.3852, 0.629, 0.0489], ["Ge", 0.6125, 0.3648, 0.0418], ["Si", 0.8754, 0.1282, 0.0486], ["Ge", 0.6341, 0.8693, 0.0528], ["Si", 0.8912, 0.6223, 0.0496], ["Si", 0.9993, 0.2349, 0.9998], ["Ge", 0.3294, 0.9544, 0.9917], ["Si", 0.0214, 0.7154, 0.9969], ["Ge", 0.246, 0.5093, 0.0064], ["Si", 0.5261, 0.2063, 0.9931], ["Ge", 0.7464, 0.0033, 0.0032], ["Si", 0.5191, 0.7464, 0.0044], ["Ge", 0.7165, 0.5429, 0.0125], ["O", 0.2678, 0.5805, 0.6569], ["O", 0.0361, 0.5619, 0.6745], ["N", 0.4233, 0.8631, 0.6151], ["O", 0.8127, 0.9896, 0.7178], ["Hf", 0.2873, 0.35, 0.8617], ["O", 0.7236, 0.2453, 0.5734], ["O", 0.0772, 0.1145, 0.9851], ["N", 0.8944, 0.9137, 0.8306], ["N", 0.977, 0.4504, 0.5969], ["O", 0.6243, 0.3749, 0.8252], ["O", 0.9108, 0.1637, 0.7964], ["Hf", 0.4252, 0.8985, 0.6818], ["Hf", 0.9247, 0.562, 0.7301], ["O", 0.1318, 0.6219, 0.9828], ["Hf", 0.6334, 0.0293, 0.7375], ["N", 0.9878, 0.9479, 0.6025], ["Hf", 0.5872, 0.3532, 0.601], ["Hf", 0.8922, 0.3242, 0.5518], ["O", 0.6943, 0.834, 0.8837], ["Hf", 0.1391, 0.0838, 0.9244], ["O", 0.0469, 0.316, 0.7129], ["Hf", 0.8764, 0.8513, 0.7623], ["N", 0.3471, 0.4041, 0.7961], ["O", 0.1208, 0.3613, 0.8272], ["Hf", 0.0003, 0.3388, 0.892], ["O", 0.4771, 0.2332, 0.9438], ["O", 0.7291, 0.7317, 0.6049], ["O", 0.2332, 0.5599, 0.5621], ["O", 0.4421, 0.366, 0.5606], ["N", 0.8189, 0.4688, 0.6731], ["N", 0.9595, 0.2, 0.6018], ["O", 0.7616, 0.5878, 0.8914], ["O", 0.7654, 0.3528, 0.4924], ["O", 0.34, 0.5205, 0.8708], ["O", 0.2717, 0.772, 0.9198], ["O", 0.0372, 0.0545, 0.677], ["N", 0.2257, 0.0232, 0.5769], ["Hf", 0.4103, 0.2096, 0.6722], ["Hf", 0.1797, 0.6845, 0.7065], ["O", 0.6366, 0.111, 0.9827], ["N", 0.746, 0.9822, 0.5917], ["Hf", 0.9595, 0.34, 0.6548], ["O", 0.1283, 0.9499, 0.881], ["O", 0.1458, 0.1623, 0.7647], ["Hf", 0.196, 0.3486, 0.7551], ["N", 0.6441, 0.6672, 0.9813], ["O", 0.0184, 0.9705, 0.7589], ["O", 0.3194, 0.3695, 0.703], ["Hf", 0.7655, 0.7255, 0.9305], ["Hf", 0.7452, 0.5174, 0.8293], ["O", 0.9338, 0.5006, 0.5038], ["O", 0.9813, 0.2096, 0.5137], ["O", 0.3042, 0.0541, 0.6737], ["O", 0.2965, 0.4747, 0.9528], ["Hf", 0.3224, 0.5946, 0.802], ["Hf", 0.6199, 0.6882, 0.7404], ["Hf", 0.7531, 0.2333, 0.8205], ["Hf", 0.8614, 0.8452, 0.5694], ["Hf", 0.4981, 0.1064, 0.8924], ["Hf", 0.5771, 0.8262, 0.8311], ["Hf", 0.0567, 0.5587, 0.8258], ["N", 0.1851, 0.6836, 0.8401], ["O", 0.9498, 0.3082, 0.9567], ["O", 0.963, 0.115, 0.8858], ["Hf", 0.3379, 0.1917, 0.572], ["N", 0.062, 0.5067, 0.8938], ["N", 0.833, 0.2193, 0.6846], ["O", 0.8533, 0.3671, 0.8535], ["Hf", 0.2146, 0.604, 0.9121], ["O", 0.1352, 0.7641, 0.6396], ["N", 0.3631, 0.4276, 0.4782], ["O", 0.0088, 0.7356, 0.7351], ["N", 0.247, 0.8626, 0.7069], ["Hf", 0.2807, 0.8461, 0.8597], ["Hf", 0.0476, 0.08, 0.5563], ["Hf", 0.3535, 0.8875, 0.5527], ["O", 0.2216, 0.9567, 0.8078], ["O", 0.4917, 0.5454, 0.6156], ["Hf", 0.273, 0.0194, 0.749], ["O", 0.6243, 0.6463, 0.8092], ["Hf", 0.868, 0.067, 0.6377], ["O", 0.7892, 0.6915, 0.7243], ["O", 0.1201, 0.6283, 0.4704], ["N", 0.6498, 0.2035, 0.7624], ["O", 0.7968, 0.9381, 0.9515], ["Hf", 0.707, 0.3533, 0.7108], ["O", 0.9536, 0.9501, 0.5139], ["N", 0.4569, 0.8627, 0.9775], ["O", 0.8952, 0.6163, 0.8042], ["O", 0.3107, 0.0403, 0.9394], ["O", 0.358, 0.6295, 0.736], ["N", 0.6772, 0.1098, 0.8657], ["Hf", 0.4235, 0.5071, 0.684], ["O", 0.3856, 0.1812, 0.7446], ["Hf", 0.6246, 0.0897, 0.5613], ["N", 0.1327, 0.5317, 0.7614], ["Hf", 0.1145, 0.5957, 0.6111], ["O", 0.2641, 0.7983, 0.5033], ["Hf", 0.546, 0.7231, 0.6098], ["O", 0.5778, 0.5125, 0.7282], ["N", 0.4702, 0.0028, 0.5228], ["Hf", 0.7442, 0.5396, 0.5086], ["O", 0.4505, 0.9533, 0.7507], ["O", 0.2438, 0.2308, 0.5134], ["N", 0.5501, 0.3457, 0.6679], ["O", 0.5667, 0.5478, 0.4899], ["O", 0.7811, 0.7345, 0.5073], ["Hf", 0.4804, 0.2776, 0.7921], ["Hf", 0.8359, 0.5712, 0.6155], ["O", 0.5376, 0.7406, 0.6817], ["Hf", 0.8128, 0.9949, 0.8847], ["N", 0.6666, 0.864, 0.7737], ["Hf", 0.9688, 0.1413, 0.7316], ["N", 0.7257, 0.4864, 0.5699], ["O", 0.4545, 0.9422, 0.8654], ["O", 0.2809, 0.2602, 0.6263], ["O", 0.9586, 0.6916, 0.5872], ["N", 0.6384, 0.1364, 0.4866], ["O", 0.8042, 0.4334, 0.7639], ["N", 0.4106, 0.2097, 0.8493], ["N", 0.5032, 0.1703, 0.6027], ["O", 0.1701, 0.2471, 0.9017], ["Hf", 0.1567, 0.9454, 0.6441], ["O", 0.5467, 0.0475, 0.6807], ["Hf", 0.04, 0.0251, 0.8232], ["Hf", 0.3964, 0.535, 0.5438], ["O", 0.9375, 0.7353, 0.9533], ["O", 0.4643, 0.7083, 0.5493], ["O", 0.4142, 0.7455, 0.8225]]}, "definitions": "The barrier for holes is the channel's valence edge less the insulator's, and that for electrons is the insulator's conduction edge less the channel's. By our own rule, the glass's valence edge passes over one filled level for every 20 anions, which in oxides usually puts it 0.2 to 0.7 eV under the highest, and with nitrogen can put it further. Its conduction edge passes over up to as many empty levels that are spread over fewer than ten atoms.", "run_times": ["r²SCAN and HSE06 on the channel's crystal in our DFT code (8 atoms): 120 s on 16 vCPUs (Intel Xeon).", "melt, quench and vibrations of the glass with PET-MAD, 6 runs (104 atoms): 945 to 2,884 s each on 4 vCPUs (AMD EPYC, Intel Xeon).", "r²SCAN relaxation of the glass in our DFT code, 6 runs (104 atoms): 218 to 362 s each on 16 vCPUs (AMD EPYC, Intel Xeon).", "levels of the glass in our DFT code, once with HSE06 and twice with dielectric-dependent PBE0, 6 runs (104 atoms): 527 to 971 s each on 16 vCPUs (AMD EPYC, Intel Xeon).", "melt and quench of the insulator on the channel with PET-MAD, 10 runs (217 atoms): 574 to 1,238 s each on 16 vCPUs (AMD EPYC, Intel Xeon).", "r²SCAN relaxation of the stack in our DFT code, 10 runs (217 atoms): 210 to 657 s each on 16 vCPUs (AMD EPYC, Intel Xeon)."]}